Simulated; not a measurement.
{"formula": "LaScMgSn2", "space_group": "I-4m2", "property": "electric field gradients and quadrupole couplings", "method": {"name": "r²SCAN", "program": "dft", "known_error": "In our tests on 74 crystals, 83 quadrupole couplings of various elements lay typically 10% from the measured ones, and within 25% four times in five, though small ones can be far off."}, "notes": ["The gradients are for atoms at rest. Vzz is the tensor's principal value of largest size. A coupling is the size of eQVzz/h, for the isotope's tabulated quadrupole moment Q (Stone, IAEA, INDC(NDS)-0833, 2021).", "Spin–orbit coupling is left out, which can move the gradients at and beside Sn. In our tests it moved some heavy elements' by next to nothing, and Bi's in Bi₂Se₃ by over half."], "caution": "Some of these results are doubtful; see the notes after them.", "structure": {"cell": {"a": 4.594, "c": 12.86}, "sites": [["La", "2a", 0, 0, 0], ["Sc", "2c", 0, 0.5, 0.25], ["Mg", "2d", 0, 0.5, 0.75], ["Sn", "4e", 0, 0, 0.3874]], "relaxed_in": "r²SCAN", "starting_structure": "a calculated one from the Alexandria database"}, "values": {"sites": {"La": {"Vzz_1e21_V_per_m2": -0.55, "asymmetry": 0.0, "isotope": "139La", "quadrupole_coupling_size_MHz": 2.75, "highest_NQR_line_MHz": 0.589}, "Sc": {"Vzz_1e21_V_per_m2": -1.49, "asymmetry": 0.0, "Vzz_axis": "along c", "isotope": "45Sc", "quadrupole_coupling_size_MHz": 7.91, "highest_NQR_line_MHz": 1.69}, "Mg": {"Vzz_1e21_V_per_m2": 0.55, "asymmetry": 0.0, "isotope": "25Mg", "quadrupole_coupling_size_MHz": 2.67, "highest_NQR_line_MHz": 0.8}, "Sn": {"Vzz_1e21_V_per_m2": -14.6, "asymmetry": 0.75}}}, "ground_state": {"method": "r²SCAN", "program": "dft", "energy_above_hull_meV_per_atom": 64, "magnetic_order": "none"}, "notes_on_the_results": {"notes": ["At La, Mg and Sn, a coarser mesh of k-points may change the gradient by up to a quarter, or by 0.04 × 10²¹ V/m² where it is small."]}, "run_times": {"this_property": ["r²SCAN single point with electric field gradients, 2 runs (5 atoms): 23 s (1,600 k-points) and 32 s (3,087 k-points) on 4 vCPUs (AMD EPYC)."]}}